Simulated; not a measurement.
{"formula": "Mn2Co2IrPtGa2", "space_group": "P-4m2", "property": "magnetocrystalline anisotropy and orbital moments", "method": {"name": "r²SCAN with spin–orbit coupling, in the projected form, by second variation, summed by tetrahedra, without the spins' canting", "program": "dft", "known_error": "On 20 ferromagnetic metals in our tests, given their measured structures and orders, it had the measured easy direction for 16 and the anisotropy constant within a factor of two for 10, but another order can reverse its sign. r²SCAN has no unique form for spins that can tilt. On 60 random magnets with small cells, in the DFT code but with smearing, older PAW data and coarser k-meshes, the spin–orbit part in its multicollinear form, which we trust less, differed from the projected form's by a median of 21%, and had the other sign for 6."}, "notes": ["With so heavy an element, second variation can be a third off a self-consistent result.", "The anisotropy is for 0 K, and includes the dipolar energy. We haven't tested the orbital moments against measurements.", "An element's sites are numbered as they come in the structure.", "The remaining notes are on the crystal's structure and ground state.", "r²SCAN can give a metal moments that are too large, or that the real one lacks, and can choose the wrong order."], "values": {"anisotropy_constant_MJ_per_m3": -1.04, "anisotropy_energy_meV_per_magnetic_atom": -0.17, "easy_plane_at_right_angles_to": "c", "direction_is_clear_of_the_k_point_error": true, "field_that_turns_it_out_of_the_plane_T": 2.5, "spin_magnetisation_T": 1.06, "orbital_moments_μB": {"spins along c": {"Mn": 0.042, "Co1": 0.029, "Co2": 0.024, "Ir": -0.058, "Pt": 0.013}, "spins along a": {"Mn": 0.044, "Co1": 0.027, "Co2": 0.028, "Ir": -0.076, "Pt": 0.014}}}, "structure": {"cell": {"a": 4.207, "c": 5.925}, "sites": [["Mn", "2g", 0, 0.5, 0.2464], ["Co", "1a", 0, 0, 0], ["Co", "1c", 0.5, 0.5, 0.5], ["Ir", "1b", 0.5, 0.5, 0], ["Pt", "1d", 0, 0, 0.5], ["Ga", "2g", 0, 0.5, 0.7534]], "relaxed_in": "r²SCAN", "starting_structure": "a calculated one from the Open Quantum Materials Database"}, "ground_state": {"method": "r²SCAN", "program": "dft", "energy_above_hull_meV_per_atom": 0, "magnetic_order": "ferromagnetic"}, "notes_on_the_results": {"notes": ["Spin–orbit coupling is added to the collinear state by second variation. In r²SCAN the spin moments within atomic spheres are Mn 3.47, Co1 1.41, Co2 1.41, Ir 0.09, Pt 0.18, Ga −0.06 μB. The magnetic atoms are taken to be those of Mn, Co1 and Co2.", "The spins lie in the plane at right angles to c. Along c they cost 0.171 meV per magnetic atom more, so K = −1.04 MJ/m³, to within about 0.12 from the k-points and how they are summed.", "In meV per magnetic atom, the energy along a less that along c is made of −0.167 from spin–orbit coupling in second variation with smearing, −0.004 from removing the smearing and +0.000 from the dipolar fields between the atoms (without a sample's shape). Half the change in each element's spin–orbit energy is Mn +0.028, Co +0.017, Ir −0.196, Pt +0.003, Ga −0.007. That splits what two elements cause together equally between them, and would add up to the first part if second order were exact.", "Orbital moments are means over a site's atoms, projected on orthogonalised (Löwdin) atomic orbitals, in second variation, and positive where parallel to the atom's spin.", "As a magnet it has no easy axis, and so no magnetic hardness.", "The dipolar part is summed over the spin density of the run without spin–orbit coupling. It leaves out each atom's field on itself, taking an atom to be all the points that lie nearest to it.", "In its projected form, r²SCAN sees the spin density only along the direction that is being tested, so a tilt of the spins away from that direction has no exchange field. Symmetry lets the spins cant when they lie along some of these directions. The projected form leaves out the energy of that canting, which can exceed the whole anisotropy, and reverse its sign.", "The finest k-mesh has 15,309 points. The directions' energies are summed on it by tetrahedra, which have no smearing but converge more slowly with the k-mesh. The density, the spin and orbital moments and the elements' shares have a Gaussian smearing of 0.1 eV. The PAW data and the cutoff, of 627 eV, are the defaults of the DFT code."]}, "run_times": {"this_property": ["r²SCAN single point (8 atoms, 567 k-points, spin-polarised): 46 s on 4 vCPUs (Intel Xeon).", "NumPy and SciPy, dipolar sum over the spin density: 5 s on 4 vCPUs (Intel Xeon).", "r²SCAN single point with force-theorem magnetic anisotropy, continued from the converged state, 2 runs (8 atoms, 567 k-points, spin-polarised): 7.2 min (4,536-point k-mesh for the non-self-consistent bands) and 16 min (15,309-point k-mesh for the non-self-consistent bands) on 4 vCPUs (Intel Xeon).", "Together these used 94 vCPU-minutes."]}}